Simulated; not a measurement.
{"formula": "Cr2RhWO8", "space_group": "Cmmm", "property": "electric field gradients and quadrupole couplings", "method": {"name": "r²SCAN+U (U = 1 eV on Cr and 3 eV on W)", "program": "dft", "known_error": "In our tests on 74 crystals, none a known magnet or with a U, 83 quadrupole couplings lay typically 10% from the measured ones, but small ones can be far off, and in four salts with nearly degenerate d orbitals Fe's Mössbauer splittings were mostly 1.6 to 3 times too large."}, "notes": ["The gradients are for atoms at rest. Vzz is the tensor's principal value of largest size. A coupling is the size of eQVzz/h, for the isotope's tabulated quadrupole moment Q (Stone, IAEA, INDC(NDS)-0833, 2021). A site's number counts its element's sites in the structure's order.", "Spin–orbit coupling is left out, which can move the gradients at and beside W. In our tests it moved some heavy elements' by next to nothing, and Bi's in Bi₂Se₃ by over half.", "We haven't compared a gradient at W with measurement, so the known error doesn't cover it.", "The gradients are those of the magnetic state, whose order, uneven filling of the orbitals or slight distortion can give a site a gradient or an asymmetry that the structure's symmetry forbids. Where it makes a site's atoms differ, the largest is given. An NQR line leaves out the hyperfine field of that order, which would split it.", "The remaining notes are on the crystal's structure and ground state.", "In our tests on oxides, the gap in r²SCAN with a U missed measured ones by 0.5 eV on average, and was about as often too wide as too narrow.", "r²SCAN+U can choose the wrong magnetic order, or give one to a crystal that really has none."], "caution": "Some of these results are doubtful; see the notes after them.", "structure": {"cell": {"a": 6.374, "b": 6.55, "c": 5.967}, "sites": [["Cr", "4k", 0, 0, 0.2453], ["Rh", "2b", 0.5, 0, 0], ["W", "2c", 0.5, 0, 0.5], ["O", "4g", 0.1947, 0, 0], ["O", "4h", 0.199, 0, 0.5], ["O", "8n", 0, 0.3022, 0.2636]], "relaxed_in": "r²SCAN+U (U = 1 eV on Cr and 3 eV on W)", "starting_structure": "a calculated one from the Alexandria database"}, "values": {"sites": {"Cr": {"Vzz_1e21_V_per_m2": 3.29, "asymmetry": 0.6, "isotope": "53Cr", "quadrupole_coupling_size_MHz": 11.9, "highest_NQR_line_MHz": 6.3}, "Rh": {"Vzz_1e21_V_per_m2": 7.93, "asymmetry": 0.8}, "W": {"Vzz_1e21_V_per_m2": -13.7, "asymmetry": 0.57}, "O1": {"Vzz_1e21_V_per_m2": 5.93, "asymmetry": 0.17, "Vzz_axis": "along a (towards a neighbouring Rh)", "isotope": "17O", "quadrupole_coupling_size_MHz": 3.67, "highest_NQR_line_MHz": 1.09}, "O2": {"Vzz_1e21_V_per_m2": -4.27, "asymmetry": 0.21, "Vzz_axis": "along b", "isotope": "17O", "quadrupole_coupling_size_MHz": 2.64, "highest_NQR_line_MHz": 0.787}, "O3": {"Vzz_1e21_V_per_m2": 7.9, "asymmetry": 0.93, "Vzz_axis": "towards a neighbouring Rh", "isotope": "17O", "quadrupole_coupling_size_MHz": 4.89, "highest_NQR_line_MHz": 1.31}}}, "ground_state": {"method": "r²SCAN+U", "program": "dft", "energy_above_hull_meV_per_atom": 23, "magnetic_order": "antiferromagnetic"}, "notes_on_the_results": {"notes": ["By Löwdin's projections, O1's p orbital along the axis of Vzz holds 1.55 electrons, and the two across it 1.68 each on average; O2's p orbital along the axis of Vzz holds 1.72 electrons, and the two across it 1.64 each on average; O3's p orbital along the axis of Vzz holds 1.53 electrons, and the two across it 1.70 each on average. These counts move charge from anions to cations, so they compare only between sites with like neighbours, and to about 0.03 electron. In our tests an imbalance of under 0.2 electron followed the gradient poorly.", "Where the asymmetry is near 1, Vzz's sign and axis say little."]}, "run_times": {"this_property": ["r²SCAN+U single point with electric field gradients (24 atoms, 144 k-points, spin-polarised): 19 s on 16 vCPUs (AMD EPYC).", "r²SCAN+U single point (24 atoms, 144 k-points, spin-polarised): 20 s on 16 vCPUs (AMD EPYC).", "Together these used 10 vCPU-minutes."]}}